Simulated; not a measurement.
{"formula": "LuRu4B4", "space_group": "I4_1/acd", "property": "electric field gradients and quadrupole couplings", "method": {"name": "r²SCAN", "program": "dft", "known_error": "In our tests on 74 crystals, 83 quadrupole couplings of various elements lay typically 10% from the measured ones, and within 25% four times in five, though small ones can be far off."}, "notes": ["The gradients are for atoms at rest. Vzz is the tensor's principal value of largest size. A coupling is the size of eQVzz/h, for the isotope's tabulated quadrupole moment Q (Stone, IAEA, INDC(NDS)-0833, 2021).", "Spin–orbit coupling is left out, which can move the gradients at and beside Lu. In our tests it moved some heavy elements' by next to nothing, and Bi's in Bi₂Se₃ by over half."], "caution": "Some of these results are doubtful; see the notes after them.", "values": {"sites": {"Lu": {"Vzz_1e21_V_per_m2": -9.81, "asymmetry": 0.01, "isotope": "175Lu", "quadrupole_coupling_size_MHz": 828, "highest_NQR_line_MHz": 177}, "Ru": {"Vzz_1e21_V_per_m2": -5.67, "asymmetry": 0.88, "isotope": "101Ru", "quadrupole_coupling_size_MHz": 63.1, "highest_NQR_line_MHz": 17.0}, "B": {"Vzz_1e21_V_per_m2": 0.45, "asymmetry": 0.88, "Vzz_axis": "at 63° to its shortest bond (to B)", "isotope": "11B", "quadrupole_coupling_size_MHz": 0.44, "highest_NQR_line_MHz": 0.247}}}, "structure": {"origin_choice": 2, "cell": {"a": 7.409, "c": 14.945}, "sites": [["Lu", "8b", 0, 0.25, 0.125], ["Ru", "32g", 0.115, 0.1, 0.4367], ["B", "32g", 0.1393, 0.0822, 0.2938]], "relaxed_in": "r²SCAN", "starting_structure": "a measured one from the Crystallography Open Database"}, "ground_state": {"method": "r²SCAN", "program": "dft", "energy_above_hull_meV_per_atom": 0, "magnetic_order": "none"}, "notes_on_the_results": {"notes": ["By Löwdin's projections, B's p orbital along the axis of Vzz holds 0.83 electrons, and the two across it 0.86 each on average. These counts move charge from anions to cations, so they compare only between sites with like neighbours, and to about 0.03 electron. In our tests an imbalance of under 0.2 electron followed the gradient poorly.", "At Lu and Ru, a coarser mesh of k-points may change the gradient by up to a quarter, or by 0.04 × 10²¹ V/m² where it is small.", "Where the asymmetry is near 1, Vzz's sign and axis say little.", "The remaining notes are on the crystal's structure and ground state.", "Learned potentials relaxed some other structures of this formula and put them higher, and DFT didn't calculate them, so one may still be lower."]}, "run_times": {"this_property": ["r²SCAN single point with electric field gradients, 2 runs (36 atoms): 19 s (245 k-points) and 20 s (147 k-points) on 16 vCPUs (AMD EPYC).", "r²SCAN single point (36 atoms, 245 k-points): 31 s on 16 vCPUs (AMD EPYC).", "Together these used 19 vCPU-minutes."]}}